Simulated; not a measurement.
{"formula": "Cu2Mg11O13", "space_group": "C2/m", "property": "relaxed structure and formation energy", "method": {"name": "r²SCAN", "program": "dft", "known_error": "On oxides and halides in our tests, it missed measured formation enthalpies by 0.07 eV per atom and volumes by 1% on average. Its competing phases and elements may have used any of our builds. Put on one zero, their energies agreed within 0.13 meV per atom in nine of ten, but about one magnetic run in fifty ended in another state."}, "notes": ["A learned potential took the relaxation's first steps, and DFT finished it. No distortion of lower symmetry was looked for, except any that an order of spins or orbitals brings, so the crystal may be unstable against one.", "The hull is built from a list of measured and predicted phases of these elements, in the same method. Most of those were relaxed by a learned potential and then loosely by DFT, which in a few left the potential's cell as it was.", "In our tests the cohesive energies of 22 transition metals missed by 0.4 eV per atom on average, and a compound carries its elements' errors in proportion.", "A label such as Mg1 counts that element's sites, in the structure's order.", "The formation energy is relative to fcc Cu, hcp Mg and O₂ molecules.", "Its gap is called direct or indirect in the zone of the magnetic cell, which is 4 times as large as the crystal's primitive cell and folds its bands.", "r²SCAN can choose the wrong magnetic order, or give one to a crystal that really has none."], "caution": "Some of these results are doubtful; see the notes after them.", "structure": {"cell": {"a": 38.923, "b": 4.165, "c": 3.002, "beta": 91.58}, "sites": [["Cu", "4i", 0.1537, 0, 0.1348], ["Mg", "2a", 0, 0, 0], ["Mg", "4i", 0.0764, 0, 0.0252], ["Mg", "4i", 0.231, 0, 0.2443], ["Mg", "4i", 0.3076, 0, 0.3008], ["Mg", "4i", 0.385, 0, 0.4298], ["Mg", "4i", 0.4617, 0, 0.4871], ["O", "2b", 0, 0.5, 0], ["O", "4i", 0.0382, 0, 0.5135], ["O", "4i", 0.1137, 0, 0.5236], ["O", "4i", 0.1937, 0, 0.7457], ["O", "4i", 0.2692, 0, 0.7585], ["O", "4i", 0.3463, 0, 0.8651], ["O", "4i", 0.4234, 0, 0.9716]], "relaxed_in": "r²SCAN", "before_relaxation": {"source": "a calculated one from the Materials Project", "space_group": "Immm", "cell": {"a": 3.027, "b": 4.254, "c": 38.939}, "sites": [["Cu", "4i", 0, 0, 0.1538], ["Mg", "2a", 0, 0, 0], ["Mg", "4i", 0, 0, 0.0769], ["Mg", "4i", 0, 0, 0.2308], ["Mg", "4i", 0, 0, 0.308], ["Mg", "4i", 0, 0, 0.3843], ["Mg", "4i", 0, 0, 0.4615], ["O", "2d", 0.5, 0, 0.5], ["O", "4j", 0.5, 0, 0.0384], ["O", "4j", 0.5, 0, 0.114], ["O", "4j", 0.5, 0, 0.1937], ["O", "4j", 0.5, 0, 0.2694], ["O", "4j", 0.5, 0, 0.3461], ["O", "4j", 0.5, 0, 0.423]]}}, "values": {"formation_energy_eV_per_atom": -2.605, "energy_above_hull_meV_per_atom": 29, "cohesive_energy_eV_per_atom": 5.05, "band_gap_eV": 1.1, "gap_is_direct": false, "least_direct_gap_eV": 1.25, "density_g_per_cm3": 4.11, "volume_Å3_per_atom": 9.36, "magnetic_order": "antiferromagnetic", "kind_of_order_is_decided_in_this_method": true, "net_moment_μB_per_formula_unit": 0.0, "dimensions_of_bonding": 3, "is_polar": false, "nearest_neighbours_Å": {"Cu–O": 1.97, "Mg–O": 2.02}, "neighbours": {"Cu": "6 O (2 at 1.97, 2 at 2.08 and 2 at 2.37 Å) [CuO₆ octahedron, uneven bonds, angles 87 to 93°]", "Mg1, Mg2, Mg3, Mg4, Mg5 and Mg6": "6 O at 2.02 to 2.24 Å [MgO₆ octahedron, uneven bonds, angles 86 to 94°]", "O1, O2, O5 and O7": "6 Mg at 2.06 to 2.18 Å", "O3 and O4": "2 Cu (1 at 1.97 and 1 at 2.37 Å) and 4 Mg at 2.06 to 2.12 Å", "O6": "4 Mg (2 at 2.02 and 2 at 2.24 Å) and 2 Cu at 2.08 Å"}, "shortest_distances_of_other_pairs_Å": {"Cu–Mg": 2.9, "Mg–Mg": 2.93, "Cu–Cu": 3.0}, "lowest_mixture_of_other_formulas": [{"formula": "MgO", "space_group": "Fm-3m", "share_of_atoms": 0.846, "formation_energy_eV_per_atom": -2.973, "structure_is_from": "the Materials Project"}, {"formula": "CuO", "space_group": "C2/c", "share_of_atoms": 0.154, "formation_energy_eV_per_atom": -0.771, "structure_is_from": "the Materials Project"}], "energy_above_that_mixture_meV_per_atom": 29}, "notes_on_the_results": {"notes": ["The crystal's relaxation began in space group Immm with 26 atoms in the primitive cell, and didn't keep that symmetry.", "Through its 6 O, Cu shares edges with 2 Cu and 10 Mg, and corners with 2 Cu (Cu–O–Cu 180°) and 4 Mg. Through their 6 O, Mg1 and Mg6 each share edges with 12 Mg, and corners with 6 Mg (Mg–O–Mg 178 to 180°). Through their 6 O, Mg2 and Mg3 each share edges with 1 Cu and 11 Mg, and corners with 2 Cu and 4 Mg (Mg–O–Mg 178 to 180°). Through their 6 O, Mg4 and Mg5 each share edges with 4 Cu and 8 Mg, and corners with 6 Mg (Mg–O–Mg 172 to 180°).", "Another structure of this formula, one from the Materials Project in space group Immm, lies 13 meV per atom above the crystal.", "Against the structure on which the magnetic orders were first compared, the lowest one's relaxation strains the crystal by up to 3.4% and shifts atoms by up to 0.27 Å.", "Without a U, the gap in r²SCAN of a compound with moments on an open d shell can be several times too narrow."]}, "run_times": {"relaxation_and_ground_state": ["The learned potential PET-MAD, first guess at the structure, which DFT may not use (26 atoms): 14 s on 4 vCPUs (AMD EPYC).", "r²SCAN single point, 28 runs (spin-polarised): from 10 s (26 atoms, 80 k-points) to 5.5 min (104 atoms, 100 k-points, light settings) on 16 vCPUs, summing to 36 min.", "r²SCAN single point (26 atoms, 121 k-points, light settings): 15 s on 4 vCPUs (AMD EPYC).", "r²SCAN relaxation, 5 runs (spin-polarised): from 23 s (26 atoms, 169 k-points, 7 steps) to 3.9 min (104 atoms, 24 k-points, 9 steps) on 16 vCPUs (AMD EPYC), summing to 8.5 min.", "r²SCAN single point with band energies, 2 runs (104 atoms, 40 k-points, spin-polarised): 3.3 min (bands at 60 k-points) and 5.3 min (bands at 58 k-points) on 16 vCPUs (AMD EPYC).", "Together these used 14 vCPU-hours."]}}